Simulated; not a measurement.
{"formula": "Ag2Mg2TeO6", "space_group": "C2/m", "property": "Seebeck coefficient against doping and temperature", "of": {"carriers": "electrons"}, "method": {"name": "Boltzmann equation at a constant relaxation time, on r²SCAN's bands with spin–orbit coupling", "program": "The DFT code and BoltzTraP2 26.3.1", "known_error": "In our only tests with gaps over 1 eV in r²SCAN, on three oxides and TiCoSb, whose gaps reach 2.2 eV, it fell short of all 14 measured coefficients, typically by a third."}, "notes": ["BoltzTraP2 interpolated the bands from 238 k-points that symmetry leaves distinct, and misses further points near the edges by about 1 meV.", "Each mass is that of one parabolic band with as many electrons and the same conductivity or Seebeck coefficient.", "The values without an axis are for grains of all orientations side by side. In so low a symmetry the axes are the conductivity's principal ones, which are found anew at each doping and temperature.", "While one sign of carrier conducts, the coefficient depends on how the relaxation time changes with energy, and not on its length. The second set of values has scattering in proportion to the density of states, which in doped crystals missed measurements by more, nearly always falling short, and sometimes had the wrong sign.", "The highest power factor is sought among the dopings of 10¹⁷ to 10²¹ per cm³ that give the coefficient the carriers' own sign, and leave the Fermi level within 0.5 eV of the gap.", "Doping only moves the Fermi level in the static crystal's bands, which is crude at 10²¹ per cm³. Phonon drag and polarons are left out, and whether the crystal can be so doped or so heated isn't calculated.", "The remaining notes are on the crystal's structure and ground state.", "r²SCAN puts Cu's and Ag's filled d levels too high, so such a compound's gap is typically 0.8 to 1.5 eV too narrow, and can close."], "caution": "Some of these results are doubtful; see the notes after them.", "structure": {"cell": {"a": 5.293, "b": 9.196, "c": 6.321, "beta": 99.27}, "sites": [["Ag", "4g", 0, 0.1628, 0], ["Mg", "4h", 0, 0.3368, 0.5], ["Te", "2c", 0, 0, 0.5], ["O", "4i", 0.3354, 0, 0.6591], ["O", "8j", 0.1211, 0.1581, 0.3338]], "relaxed_in": "r²SCAN", "starting_structure": "a calculated one from the Alexandria database"}, "values": {"net_doping_per_cm3": [1e+18, 1e+19, 1e+20, 1e+21], "seebeck_coefficient_microvolt_per_K": {"300 K": [-414, -222, -74, null], "600 K": [-504, -309, -133, null], "900 K": [-559, -362, -176, null]}, "seebeck_coefficient_with_scattering_by_density_of_states_microvolt_per_K": {"300 K": [-363, -178, -47, null], "600 K": [-454, -260, -93, null], "900 K": [-506, -310, -130, null]}, "seebeck_coefficient_by_axis_microvolt_per_K": {"best conducting": {"300 K": [-414, -223, -75, null], "600 K": [-506, -310, -135, null], "900 K": [-561, -364, -179, null]}, "second": {"300 K": [-413, -221, -73, null], "600 K": [-503, -307, -131, null], "900 K": [-557, -360, -175, null]}, "third": {"300 K": [-412, -221, -73, null], "600 K": [-503, -307, -131, null], "900 K": [-556, -359, -174, null]}}, "conductivity_over_relaxation_time_1e18_per_ohm_m_s": {"300 K": [0.052, 0.52, 5.0, null], "600 K": [0.051, 0.5, 4.9, null], "900 K": [0.049, 0.49, 4.7, null]}, "conductivity_over_relaxation_time_by_axis_1e18_per_ohm_m_s": {"best conducting": {"300 K": [0.067, 0.67, 6.5, null], "600 K": [0.066, 0.66, 6.4, null], "900 K": [0.064, 0.64, 6.3, null]}, "second": {"300 K": [0.047, 0.47, 4.5, null], "600 K": [0.046, 0.45, 4.4, null], "900 K": [0.044, 0.44, 4.2, null]}, "third": {"300 K": [0.042, 0.42, 4.0, null], "600 K": [0.041, 0.4, 3.9, null], "900 K": [0.039, 0.39, 3.7, null]}}, "undoped_seebeck_coefficient_microvolt_per_K": {"900 K": -559}, "undoped_seebeck_coefficient_with_scattering_by_density_of_states_microvolt_per_K": {"900 K": -901}, "undoped_seebeck_coefficient_by_axis_microvolt_per_K": {"best conducting": {"900 K": -667}, "second": {"900 K": -448}, "third": {"900 K": -531}}, "undoped_conductivity_over_relaxation_time_1e18_per_ohm_m_s": {"900 K": 0.00032}, "undoped_conductivity_over_relaxation_time_by_axis_1e18_per_ohm_m_s": {"best conducting": {"900 K": 0.00039}, "second": {"900 K": 0.0003}, "third": {"900 K": 0.00027}}, "undoped_carriers_of_each_sign_per_cm3": {"900 K": 5200000000000000.0}, "fermi_level_above_the_conduction_band_bottom_eV": {"300 K": [-0.06, 0.01, 0.14, null], "600 K": [-0.17, -0.05, 0.12, null], "900 K": [-0.31, -0.13, 0.09, null]}, "conductivity_mass_in_electron_masses": {"300 K": [0.54, 0.54, 0.57, null], "600 K": [0.56, 0.56, 0.58, null], "900 K": [0.58, 0.58, 0.59, null]}, "seebeck_mass_in_electron_masses": {"300 K": [0.54, 0.54, 0.55, null], "600 K": [0.54, 0.55, 0.55, null], "900 K": [0.55, 0.55, 0.56, null]}, "highest_power_factor_over_relaxation_time_1e10_W_per_m_K2_s": {"300 K": 3.1, "600 K": 8.6, "900 K": 15}, "doping_at_that_power_factor_per_cm3": {"300 K": 3e+19, "600 K": 1e+20, "900 K": 2e+20}, "seebeck_coefficient_at_that_power_factor_microvolt_per_K": {"300 K": -133, "600 K": -133, "900 K": -134}, "gap_of_these_bands_eV": 1.61}, "ground_state": {"method": "r²SCAN", "program": "dft", "energy_above_hull_meV_per_atom": 17, "magnetic_order": "none"}, "notes_on_the_results": {"notes": ["The bands have a gap of 1.61 eV, against a gap of 1.62 eV without spin–orbit coupling.", "Within 0.3 eV of their bottom, the conduction bands have minima at Γ (one valley).", "The undoped values hang on the gap, and the coefficient above all on the assumption that electrons and holes have the same relaxation time. At 900 K they hold only for a perfect crystal, since a real one's defects can outnumber so few carriers. At 900 K the coefficient can be tens of μV/K off, since the sums count no state over 18 kT from the Fermi level. At 300 and 600 K the gap is too wide for the sums to give them.", "A null Seebeck coefficient at one doping is where the Fermi level would lie over 0.5 eV beyond the gap, which wasn't calculated."]}, "run_times": {"this_property": ["r²SCAN+SOC single point with band energies, 3 runs (11 atoms, 75 k-points): from 10 s (bands at 48 k-points) to 20 s (bands at 153 k-points) on 16 vCPUs (AMD EPYC), summing to 47 s.", "BoltzTraP2, band interpolation and Boltzmann transport (11 atoms, 3 bands, 238 irreducible k-points): 4 s on 4 vCPUs (Intel Xeon).", "BoltzTraP2, band interpolation and search for valleys (11 atoms, 3 bands, 238 irreducible k-points): 3 s on 4 vCPUs (Intel Xeon).", "Together these used 13 vCPU-minutes."]}}